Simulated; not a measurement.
{"formula": "Nb3Rh2Pt", "space_group": "P4/mmm", "property": "relaxed structure and formation energy", "method": {"name": "r²SCAN", "program": "dft", "known_error": "On alloys and other crystals with few anions or none in our tests, it missed measured formation enthalpies by 0.05 eV per atom and volumes by 1.5% on average. Its competing phases and elements may have used any of our builds. Put on one zero, their energies agreed within 0.13 meV per atom in nine of ten, but about one magnetic run in fifty ended in another state."}, "notes": ["A learned potential took the relaxation's first steps, and DFT finished it. No distortion of lower symmetry was looked for, except any that an order of spins or orbitals brings, so the crystal may be unstable against one.", "The values with spin–orbit coupling rest on a further run, with no atom moved. All the others leave it out.", "The hull is built from a list of measured and predicted phases of these elements, in the same method. Most of those were relaxed by a learned potential and then loosely by DFT, which in a few left the potential's cell as it was.", "In our tests the cohesive energies of 22 transition metals missed by 0.4 eV per atom on average, and a compound carries its elements' errors in proportion.", "The states at the Fermi level are averaged over about 0.1 eV.", "A label such as Nb1 counts that element's sites, in the structure's order.", "The formation energy is relative to bcc Nb, fcc Rh and fcc Pt.", "Our list of phases has no other structure of this formula, so none was compared."], "structure": {"cell": {"a": 2.83, "c": 11.84}, "sites": [["Nb", "1a", 0, 0, 0], ["Nb", "2g", 0, 0, 0.3268], ["Rh", "2h", 0.5, 0.5, 0.1643], ["Pt", "1d", 0.5, 0.5, 0.5]], "relaxed_in": "r²SCAN", "before_relaxation": {"source": "a calculated one from the Alexandria database", "space_group": "P4/mmm", "cell": {"a": 2.859, "c": 11.883}, "sites": [["Nb", "1a", 0, 0, 0], ["Nb", "2g", 0, 0, 0.3273], ["Rh", "2h", 0.5, 0.5, 0.1651], ["Pt", "1d", 0.5, 0.5, 0.5]]}}, "values": {"formation_energy_eV_per_atom": -0.537, "energy_above_hull_meV_per_atom": 20, "cohesive_energy_eV_per_atom": 6.51, "band_gap_eV": 0.0, "states_at_fermi_level_per_eV_per_atom": 0.79, "unenhanced_sommerfeld_coefficient_mJ_per_K2_per_mol_of_atoms": 1.86, "density_g_per_cm3": 11.9, "volume_Å3_per_atom": 15.8, "magnetic_order": "none", "formation_energy_with_spin_orbit_eV_per_atom": -0.534, "band_gap_with_spin_orbit_eV": 0.0, "states_at_fermi_level_with_spin_orbit_per_eV_per_atom": 0.79, "dimensions_of_bonding": 3, "is_polar": false, "nearest_neighbours_Å": {"Nb–Rh": 2.78, "Pt–Pt": 2.83}, "neighbours": {"Nb1": "8 Rh at 2.79 Å and 4 Nb at 2.83 Å [cuboctahedron]", "Nb2": "4 Rh at 2.78 Å, 4 Nb at 2.83 Å and 4 Pt at 2.87 Å [cuboctahedron]", "Rh": "8 Nb (4 at 2.78 and 4 at 2.79 Å) and 4 Rh at 2.83 Å [cuboctahedron]", "Pt": "4 Pt at 2.83 Å and 8 Nb at 2.87 Å [cuboctahedron]"}, "shortest_distances_of_other_pairs_Å": {"Rh–Pt": 3.97}, "lowest_mixture_of_other_formulas": [{"formula": "Nb2RhPt", "space_group": "P4/mmm", "share_of_atoms": 0.667, "formation_energy_eV_per_atom": -0.609, "structure_is_from": "Alexandria"}, {"formula": "Nb2Rh", "space_group": "P4_2/mnm", "share_of_atoms": 0.2, "formation_energy_eV_per_atom": -0.365, "structure_is_from": "Alexandria"}, {"formula": "NbRh3", "space_group": "P6_3/mmc", "share_of_atoms": 0.133, "formation_energy_eV_per_atom": -0.582, "structure_is_from": "the Materials Project"}], "energy_above_that_mixture_meV_per_atom": 20}, "notes_on_the_results": {"notes": ["No lower state came from starting with parallel or opposed spins."]}, "run_times": {"relaxation_and_ground_state": ["The learned potential PET-MAD, first guess at the structure, which DFT may not use (6 atoms): 13 s on 4 vCPUs (AMD EPYC).", "r²SCAN single point, 14 runs: from 6 s (6 atoms, 324 k-points, light settings) to 38 s (12 atoms, 200 k-points, spin-polarised, light settings) on 4 vCPUs (AMD EPYC), summing to 3.5 min.", "r²SCAN relaxation (6 atoms, 392 k-points, 5 steps): 16 s on 4 vCPUs (AMD EPYC).", "r²SCAN relaxation (6 atoms, 864 k-points, 4 steps): 9 s on 16 vCPUs (AMD EPYC).", "r²SCAN single point with band energies (6 atoms, 484 k-points, bands at 207 k-points): 18 s on 4 vCPUs (AMD EPYC).", "r²SCAN single point with density of states (6 atoms, 200 k-points, 1,600-point k-mesh for the density of states): 15 s on 4 vCPUs (AMD EPYC).", "r²SCAN+SOC single point with density of states (6 atoms, 200 k-points, 1,600-point k-mesh for the density of states): 12 s on 16 vCPUs (AMD EPYC).", "Together these used 24 vCPU-minutes."]}}